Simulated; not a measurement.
{"formula": "Mg2Rh3In5", "space_group": "C2/c", "property": "electric field gradients and quadrupole couplings", "method": {"name": "r²SCAN", "program": "dft", "known_error": "In our tests on 74 crystals, 83 quadrupole couplings of various elements lay typically 10% from the measured ones, and within 25% four times in five, though small ones can be far off."}, "notes": ["The gradients are for atoms at rest. Vzz is the tensor's principal value of largest size. A coupling is the size of eQVzz/h, for the isotope's tabulated quadrupole moment Q (Stone, IAEA, INDC(NDS)-0833, 2021). A site's number counts its element's sites in the structure's order.", "Spin–orbit coupling is left out, which can move the gradients at and beside In. In our tests it moved some heavy elements' by next to nothing, and Bi's in Bi₂Se₃ by over half."], "caution": "Some of these results are doubtful; see the notes after them.", "structure": {"cell": {"a": 10.789, "b": 13.636, "c": 5.618, "beta": 107.82}, "sites": [["Mg", "8f", 0.1156, 0.2065, 0.0331], ["Rh", "4e", 0, 0.5059, 0.25], ["Rh", "8f", 0.1247, 0.1531, 0.5223], ["In", "4e", 0, 0.9942, 0.25], ["In", "8f", 0.1209, 0.3468, 0.5504], ["In", "8f", 0.2077, 0.4391, 0.1131]], "relaxed_in": "r²SCAN", "starting_structure": "a calculated one from the Alexandria database"}, "values": {"sites": {"Mg": {"Vzz_1e21_V_per_m2": 1.88, "asymmetry": 0.63, "isotope": "25Mg", "quadrupole_coupling_size_MHz": 9.05, "highest_NQR_line_MHz": 2.55}, "Rh1": {"Vzz_1e21_V_per_m2": -6.82, "asymmetry": 0.23}, "Rh2": {"Vzz_1e21_V_per_m2": 2.04, "asymmetry": 0.62}, "In1": {"Vzz_1e21_V_per_m2": -7.96, "asymmetry": 0.76, "Vzz_axis": "along b", "isotope": "115In", "quadrupole_coupling_size_MHz": 149, "highest_NQR_line_MHz": 23.6}, "In2": {"Vzz_1e21_V_per_m2": -16.8, "asymmetry": 0.4, "Vzz_axis": "at 15° to its shortest bond (to Rh)", "isotope": "115In", "quadrupole_coupling_size_MHz": 313, "highest_NQR_line_MHz": 51.5}, "In3": {"Vzz_1e21_V_per_m2": -23.5, "asymmetry": 0.66, "Vzz_axis": "at 18° to its shortest bond (to Rh)", "isotope": "115In", "quadrupole_coupling_size_MHz": 439, "highest_NQR_line_MHz": 70.6}}}, "ground_state": {"method": "r²SCAN", "program": "dft", "energy_above_hull_meV_per_atom": 90, "magnetic_order": "none"}, "notes_on_the_results": {"notes": ["By Löwdin's projections, In1's p orbital along the axis of Vzz holds 0.91 electrons, and the two across it 0.69 each on average; In2's p orbital along the axis of Vzz holds 0.85 electrons, and the two across it 0.71 each on average; In3's p orbital along the axis of Vzz holds 0.86 electrons, and the two across it 0.66 each on average. These counts move charge from anions to cations, so they compare only between sites with like neighbours, and to about 0.03 electron. In our tests such counts followed large changes of a gradient, but not always those of about 10%.", "At Mg, Rh1 and Rh2, a coarser mesh of k-points may change the gradient by up to a quarter, or by 0.04 × 10²¹ V/m² where it is small."]}, "run_times": {"this_property": ["r²SCAN single point with electric field gradients, 2 runs (20 atoms): 32 s (240 k-points) and 76 s (528 k-points) on 16 vCPUs (Intel Xeon).", "r²SCAN single point (20 atoms, 240 k-points): 69 s on 16 vCPUs (Intel Xeon).", "Together these used 47 vCPU-minutes."]}}